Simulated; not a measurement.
{"formula": "ZrSnSe3", "space_group": "C2/m", "property": "band gap", "method": {"name": "HSE06, without phonons or spin–orbit coupling, but for the values that name the coupling", "program": "dft", "known_error": "In our tests on 150 semiconductors to which it gave 1 to 4 eV, HSE06 missed the measured gap by 0.3 eV on average, and was up to about 1 eV too narrow in ionic ones."}, "notes": ["HSE06's band edges were sought on its k-mesh, at points where the ground state's bands lie at or near their edges, and where its own levels pointed to a narrower gap. So a place that symmetry doesn't fix is usually taken from those bands, and is only rough.", "The change that spin–orbit coupling makes to the gap is from HSE06 made self-consistent with it.", "Coordinates of k are in the reciprocal axes of the conventional cell."], "caution": "The crystal's structure or ground state is in some doubt; see the notes after the results.", "values": {"band_gap_eV": 1.14, "gap_type": "indirect", "valence_top_at": "near k = (0.52, 0, −0.15)", "conduction_bottom_at": "near k = (0.61, 0, −0.5)", "least_direct_gap_eV": 1.18, "least_direct_gap_at": "near k = (0.67, 0, −0.5)", "band_gap_with_spin_orbit_eV": 1.09, "least_direct_gap_with_spin_orbit_eV": 1.15}, "measured": ["Measured on SnZrSe3 (orthorhombic needle-like phase, Pnma): band gap 1.07 eV (powder, diffuse reflectance).", "Measured on SnZrSe3 (orthorhombic needle-like phase, Pnma): band gap 1.0 eV (single crystal, 300 K, spectroscopic ellipsometry)."], "structure": {"cell": {"a": 17.566, "b": 3.862, "c": 10.087, "beta": 122.13}, "sites": [["Zr", "4i", 0.1663, 0, 0.3127], ["Sn", "4i", 0.3691, 0, 0.1746], ["Se", "4i", 0.1737, 0, 0.0424], ["Se", "4i", 0.2036, 0, 0.6033], ["Se", "4i", 0.4517, 0, 0.7917]], "relaxed_in": "r²SCAN+rVV10", "starting_structure": "a calculated one from the Alexandria database"}, "ground_state": {"method": "r²SCAN+rVV10", "program": "dft", "energy_above_hull_meV_per_atom": 84, "band_gap_eV": 0.81, "band_gap_with_spin_orbit_eV": 0.77, "magnetic_order": "none"}, "notes_on_the_results": {"notes": ["At their nearest, the two edges' k-points lie 0.24 Å⁻¹ apart.", "The remaining notes are on the crystal's structure and ground state.", "The crystal lies 84 meV per atom above another structure of this formula, one built by analogy with a form of ZrSnS₃, in space group Pnma."]}, "run_times": {"this_property": ["HSE06 single point with band energies, 2 runs (10 atoms): 16 s (24 k-points, bands at 3 k-points) and 31 s (81 k-points, bands at 8 k-points) on 16 vCPUs (AMD EPYC).", "HSE06+SOC single point with band energies (10 atoms, 24 k-points, bands at 3 k-points): 91 s on 32 vCPUs (AMD EPYC).", "Together these used 61 vCPU-minutes."]}}